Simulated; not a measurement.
{"formula": "Gd3MnGaS7", "space_group": "P6_3", "property": "dielectric response", "method": {"name": "r²SCAN finite displacements for the vibrations and the Born charges, by forces and Berry phases, and HSE06 perturbation theory for the electronic permittivity, at 0 K, in its magnetic order and averaged over that order's domains", "program": "dft", "known_error": "In our tests of this method on magnetic insulators in which HSE06 gave a value, most of them with a U, the electronic permittivity was typically 5% from the measured one (12 crystals, whose mean errors reached 10%), and the static one typically 7% (15, many measured at room temperature, whose mean errors reached 21%)."}, "notes": ["The indices and the reflectance, at normal incidence, hold well below the gap and above the vibrations, and the polarisability is by Clausius and Mossotti's relation. A single permittivity is a mean over directions, and the single index and the reflectance follow from the mean electronic permittivity. The principal indices are listed lowest first, and the birefringence is their spread.", "Tensors have x along a and y in the plane of a and b, and a Born tensor is that of the atom at its site's listed position, with a row for each direction of the field. An element's sites are numbered in the structure's order.", "The listed frequencies are harmonic, at Γ and transverse, with each degenerate set given once. Stability away from Γ wasn't calculated.", "The static permittivity is for a cell that keeps its shape, so it leaves out any part from a piezoelectric strain.", "The remaining notes are on the crystal's structure and ground state.", "r²SCAN can choose the wrong magnetic order, or give one to a crystal that really has none."], "caution": "Some of these results are doubtful; see the notes after them.", "structure": {"cell": {"a": 9.771, "c": 6.157}, "sites": [["Gd", "6c", 0.1519, 0.3787, 0], ["Mn", "2a", 0, 0, 0.3163], ["Ga", "2b", "1/3", "2/3", 0.4237], ["S", "2b", "1/3", "2/3", 0.7886], ["S", "6c", 0.0917, 0.5718, 0.2677], ["S", "6c", 0.1022, 0.2407, 0.5816]], "relaxed_in": "r²SCAN", "starting_structure": "a calculated one from the Materials Project"}, "values": {"static_permittivity": 16.7, "electronic_permittivity": 6.55, "ionic_permittivity": 10.1, "refractive_index": 2.56, "principal_refractive_indices": [2.547, 2.547, 2.587], "birefringence": 0.04, "reflectance_below_the_gap": 0.192, "electronic_polarisability_Å3_per_formula_unit": 39.5, "static_permittivity_tensor": [[16.3, 0, 0], [0, 16.3, 0], [0, 0, 17.4]], "electronic_permittivity_tensor": [[6.48, 0, 0], [0, 6.48, 0], [0, 0, 6.69]], "born_charges_e": [{"site": "Gd", "mean": 4.13, "tensor": [[3.52, -0.13, 0.23], [-0.04, 5.04, 0.59], [0.16, -0.06, 3.82]]}, {"site": "Mn", "mean": 2.28, "tensor": [[1.96, -0.02, 0], [0.02, 1.96, 0], [0, 0, 2.93]]}, {"site": "Ga", "mean": 2.66, "tensor": [[2.44, 0.06, 0], [-0.06, 2.44, 0], [0, 0, 3.09]]}, {"site": "S1", "mean": -2.43, "tensor": [[-2.27, -0.02, 0], [0.02, -2.27, 0], [0, 0, -2.75]]}, {"site": "S2", "mean": -2.37, "tensor": [[-2.59, 0.21, 0.24], [0.26, -2.44, -0.13], [0.43, -0.11, -2.07]]}, {"site": "S3", "mean": -2.6, "tensor": [[-2.7, -0.03, 0.15], [-0.15, -2.25, -0.48], [0.08, -0.2, -2.84]]}], "infrared_active_frequencies_cm-1": [48, 76, 85, 92, 111, 137, 143, 150, 175, 184, 193, 204, 212, 225, 236, 238, 253, 282, 291, 346, 349, 382], "permittivity_that_each_adds": [0.01, 0.06, 0.15, 0.1, 0.53, 1.08, 0.1, 0.96, 1.16, 1.68, 0.59, 1.69, 0.11, 0.83, 0.01, 0.37, 0.37, 0.05, 0.0, 0.17, 0.01, 0.1], "other_optical_frequencies_cm-1": [70, 72, 82, 83, 91, 115, 126, 130, 162, 176, 184, 195, 204, 228, 232, 236, 253, 254, 271, 274, 287, 352, 355, 383], "highest_polar_longitudinal_frequency_cm-1": 397}, "ground_state": {"method": "r²SCAN", "program": "dft", "energy_above_hull_meV_per_atom": 1, "magnetic_order": "antiferromagnetic"}, "notes_on_the_results": {"notes": ["Those differ slightly, which adds to the error of any difference between the runs, and can by itself fail a check.", "Perturbation theory here doesn't take r²SCAN with spin, so the electronic permittivity is HSE06's, on the same structure. The field's k-mesh was a little too coarse. So HSE06's response is corrected by half of the change that PBEsol+U shows from that mesh to a converged one, since HSE06's electronic permittivity changed by about that share in our tests. Uncorrected, the mean electronic permittivity is 6.42.", "Of the 10.1 that the ions add to the mean permittivity, 1.69 comes from the vibration at 204 cm⁻¹ (kinetic energy 75% S and 16% Mn), 1.68 from that at 184 cm⁻¹ (90% S) and 1.16 from that at 175 cm⁻¹ (65% S, 19% Gd and 14% Mn). The lowest vibration that adds 0.1 or more is at 85 cm⁻¹ (75% Gd and 15% Mn), and adds 0.15. The polar vibrations' mean frequency, weighted by what each adds and taken over inverse squares, is 167 cm⁻¹.", "The lowest optical vibration's kinetic energy is 88% Gd and 11% S, and the highest one's 77% S and 23% Ga.", "For comparison, the crystal was relaxed again and calculated wholly in PBEsol, with a U of 3.9 eV on Mn. Its volume there is 3.9% smaller. Its gap on the k-mesh is then 1.39 eV. That gives a mean electronic permittivity of 8.55 and a static one of 18.6, with the lowest vibration at 47 cm⁻¹. That relaxation, and any run in PBEsol with phonons or Berry phases, count in this record's times, but not in its values.", "The remaining notes are on the crystal's structure and ground state.", "Without a U, the gap in r²SCAN of a compound with moments on an open d shell can be several times too narrow."]}, "run_times": {"this_property": ["r²SCAN finite-difference Γ-point phonons with their ground state (48 atoms, 18 k-points, spin-polarised): 1.8 h on 16 vCPUs (Intel Xeon).", "r²SCAN single point with Berry-phase polarisation, 73 runs (48 atoms, 30 k-points, spin-polarised): 68 s to 5.6 min each on 16 vCPUs, summing to 3.6 h.", "HSE06 single point (48 atoms, 6 k-points, spin-polarised): 2.7 min on 16 vCPUs (Intel Xeon).", "HSE06 DFPT permittivity and Born charges with their ground state (48 atoms, 6 k-points, spin-polarised): 97 min on 32 vCPUs (AMD EPYC).", "PBEsol+U single point, 3 runs (48 atoms, spin-polarised): from 21 s (12 k-points) to 74 s (48 k-points) on 16 vCPUs, summing to 2.5 min.", "PBEsol+U single point with band energies, 6 runs (48 atoms, spin-polarised): from 66 s (40 k-points, bands at 9 k-points) to 3.0 min (40 k-points, bands at 35 k-points) on 16 vCPUs, summing to 13 min.", "PBEsol+U DFPT permittivity and Born charges with their ground state (48 atoms, 6 k-points, spin-polarised): 30 min on 16 vCPUs (Intel Xeon).", "PBEsol+U DFPT permittivity and Born charges with their ground state (48 atoms, 30 k-points, further k-points of its own for the field's response, spin-polarised): 6.2 min on 16 vCPUs (Intel Xeon).", "PBEsol+U relaxation (48 atoms, 12 k-points, spin-polarised, 7 steps): 47 s on 16 vCPUs (AMD EPYC).", "PBEsol+U DFPT Γ-point phonons, permittivity and Born charges with their ground state (48 atoms, 30 k-points, further k-points of its own for the field's response, spin-polarised): 24 min on 16 vCPUs (AMD EPYC).", "Together these used 158 vCPU-hours."]}}